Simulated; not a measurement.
{"formula": "BeBr2", "space_group": "Ibam", "property": "relaxed structure and ground state", "method": {"name": "LAK", "program": "VASP 6.6.1", "in_general": "The crystal is relaxed with density functional theory in VASP, a plane-wave PAW code, using LAK, a meta-GGA functional, with spin. DFT starts from a learned potential's guess (PET-MAD or PET-OMat) where that lies near the starting structure, and from the starting structure too where the guess goes far. A few collinear magnetic orders are tried wherever a moment survives, and the relaxation keeps the starting symmetry unless such an order lowers it. All this is at 0 K, for perfectly ordered crystals, without zero-point energy, spin–orbit coupling, a Hubbard U or long-range dispersion forces. VASP gives the energies, forces and stresses, and our own optimiser moves the atoms and the cell, with the stress corrected for the finite cutoff."}, "structure": {"cell": {"a": 5.563, "b": 10.411, "c": 5.584}, "sites": [["Be", "4a", 0, 0, 0.25], ["Br", "8j", 0.2157, 0.1156, 0]], "relaxed_in": "LAK", "starting_structure": "a measured one from the Crystallography Open Database", "before_relaxation": {"space_group": "Ibam", "cell": {"a": 5.569, "b": 10.405, "c": 5.543}, "sites": [["Be", "4a", 0, 0, 0.25], ["Br", "8j", 0.2142, 0.115, 0]]}}, "values": {"volume_Å3_per_atom": 26.95, "density_g_per_cm3": 3.47, "formation_energy_eV_per_atom": -1.092, "band_gap_eV": 6.04, "least_direct_gap_eV": 6.2, "magnetic_order": "none"}, "measured": ["Measured at an unlisted temperature: a = 5.569 Å, b = 10.405 Å and c = 5.543 Å (Zhurnal Neorganicheskoi Khimii 45, 1619, 2000; COD 1526850). The relaxed volume is 0.7% larger. In the measured cell, the relaxed fractional coordinates put every atom within 0.01 Å of its measured place."], "notes_on_the_results": {"notes": ["Relaxed BeBr₂: space group Ibam, 6 atoms in the primitive cell, 26.95 Å³ per atom, 3.47 g/cm³", "Neighbours: Be has 4 Br at 2.20 Å [BeBr₄ tetrahedron, angles 101 to 114°]. Br has 2 Be at 2.20 Å (79° apart). The shortest Be–Be distance is 2.79 Å.", "The strongest bonds, judged by their lengths, form chains, and the shortest contact between those is Br–Br at 3.95 Å.", "Formation energy: −1.092 eV per atom, from hcp Be (space group P6_3/mmc) and solid Br₂ (space group Cmce).", "Magnetism: no moments survive from a start with parallel spins.", "Band gap (LAK): 6.04 eV, indirect, from a point near k = (0.55, 0, 0) to Γ. The least direct gap is 6.20 eV, at Γ. Here k is in the reciprocal axes of the conventional cell."]}, "run_times": {"this_calculation": ["VASP, LAK single point (6 atoms, 32 k-points, spin-polarised, light settings): 45 s on 4 vCPUs (Intel Xeon).", "The learned potential PET-OMat, finite-difference Hessian to precondition DFT's relaxation, 2 runs (6 atoms): 8 to 9 s each on 4 vCPUs (AMD EPYC).", "VASP, LAK relaxation, 2 runs (6 atoms): 2.0 min (128 k-points, 3 steps) and 2.1 min (32 k-points, 5 steps) on 4 vCPUs (Intel Xeon).", "VASP, LAK single point with band energies (6 atoms, 72 k-points, bands at 93 k-points): 2.6 min on 4 vCPUs (Intel Xeon).", "Together these used 31 vCPU-minutes."]}}